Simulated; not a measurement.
{"formula": "BaCa14La", "space_group": "P4/mmm", "property": "Bader charges", "method": {"name": "r²SCAN, with Bader's analysis of the density", "program": "our DFT code", "known_error": "In our tests on over 100 crystals, our DFT code's and VASP's mean charges of an element differed by 0.01 e in the median, and by about 0.3 e at most, in perchlorates, where our DFT code's match a calculation with all the electrons."}, "notes": ["Sites are numbered by element in the order of the structure's list, and are given only where an element's atoms differ by 0.05 e or more.", "A Bader charge is not an oxidation state: in a salt it's usually smaller, and in an alloy it also counts how the atoms share the space.", "Our own script averages the atoms' charges, and gives any maximum of the density on a bond between two like atoms of a non-metal or metalloid to those atoms.", "The remaining notes are on the crystal's structure and ground state.", "r²SCAN can give a metal moments that are too large, or that the real one lacks, and can choose the wrong order."], "caution": "Some of these results are doubtful; see the notes after them.", "values": {"mean_charges_e": null}, "structure": {"cell": {"a": 8.249, "c": 10.424}, "sites": [["Ba", "1a", 0, 0, 0], ["Ca", "1b", 0, 0, 0.5], ["Ca", "1d", 0.5, 0.5, 0.5], ["Ca", "2e", 0, 0.5, 0.5], ["Ca", "2f", 0, 0.5, 0], ["Ca", "8r", 0.2564, 0.2564, 0.2521], ["La", "1c", 0.5, 0.5, 0]], "relaxed_in": "r²SCAN", "starting_structure": "a calculated one from the Alexandria database"}, "ground_state": {"method": "r²SCAN", "program": "our DFT code", "energy_above_hull_meV_per_atom": 26, "magnetic_order": "antiferromagnetic"}, "notes_on_the_results": {"notes": ["A run for this analysis departs from the ground state's: a moment differs by 0.83 μB. So one of the two isn't converged, or they are in different states. For that reason its figures, which follow, don't count as the crystal's values.", "Bader charges, in e, as each element's mean: Ba +0.54, Ca +0.28 and La −4.43.", "Where an element's atoms differ, their charges by site are: Ca1 +0.48, Ca2 +0.56, Ca3 −0.58, Ca4 +0.83 and Ca5 +0.29.", "The atoms' regions have mean volumes, in Å³, of: Ba 43.2, Ca 38.4 and La 128.7."]}, "run_times": {"this_property": ["Our DFT code, r²SCAN single point with Bader charges, 2 runs (32 atoms, 144 k-points, spin-polarised): 5.5 to 7.2 min each on 16 vCPUs (AMD EPYC)."]}}